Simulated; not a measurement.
{"formula": "AgMoBr6", "space_group": "R-3", "property": "magnetocrystalline anisotropy and orbital moments", "method": {"name": "r²SCAN with spin–orbit coupling, by second variation with a local stand-in for r²SCAN's exchange–correlation kernel in the spins' response", "program": "dft", "known_error": "On 20 ferromagnetic metals in our tests, given their measured structures and orders, it had the measured easy direction for 15 and the anisotropy constant within a factor of two for 10, but another order can reverse its sign."}, "notes": ["These values belong to the calculated collinear order, which may well not be the real one, and another order would have others.", "The finest k-mesh has 1,728 points, with 123 empty bands and a smearing of 0.1 eV.", "The remaining notes are on the crystal's structure and ground state.", "r²SCAN+U+rVV10 can choose the wrong magnetic order, or give one to a crystal that really has none."], "caution": "The crystal's structure or ground state is in some doubt; see the notes after the results.", "values": {"anisotropy_constant_MJ_per_m3": null}, "structure": {"cell": {"a": 6.447, "c": 17.807}, "sites": [["Ag", "3a", 0, 0, 0], ["Mo", "3b", 0, 0, 0.5], ["Br", "18f", -0.0047, 0.3504, 0.0853]], "relaxed_in": "r²SCAN+U+rVV10 (U = 2.7 eV on Mo)", "starting_structure": "a calculated one from the Alexandria database"}, "ground_state": {"method": "r²SCAN+U+rVV10", "program": "dft", "energy_above_hull_meV_per_atom": 89, "magnetic_order": "ferromagnetic"}, "notes_on_the_results": {"notes": ["None of the figures below is given as a value, since it is an oxide or a halide that comes out as a metal, which is often false and then spoils the anisotropy.", "Spin–orbit coupling is added to the collinear state by second variation. In r²SCAN the spin moments within atomic spheres are Ag −0.10, Mo 1.22, Br −0.06 μB. This calculation leaves out the U, so its moments and gap differ from the ground state's. The net spin moment gives μ₀M = 0.05 T.", "The spins come out lying in the plane at right angles to c. Along c they cost 1.68 meV per magnetic atom more, so K = −1.26 MJ/m³, to within about 0.29 from the k-points and their smearing.", "Orbital moments within atomic spheres, in second variation, with the spins along c and then along a, and positive where parallel to the atom's spin: Ag 0.014 and 0.008; Mo −0.088 and −0.106; Br 0.010 and 0.011 μB.", "The remaining notes are on the crystal's structure and ground state.", "The crystal comes out as a metal with its U, which suits insulators: a U favours moments, and an order of charges or orbitals that would open a gap can be missed."]}, "run_times": {"this_property": ["r²SCAN single point with force-theorem magnetic anisotropy, 2 runs (8 atoms, 6×6×6 k-mesh, spin-polarised): 30 s and 2.3 min (12×12×12 k-mesh for the non-self-consistent bands) on 16 vCPUs (Intel Xeon).", "pymatgen, Ewald sums of magnetic dipoles: 1 s on 4 vCPUs (AMD EPYC).", "Together these used 45 vCPU-minutes."]}}